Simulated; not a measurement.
{"material": "amorphous Nb₀.₇Si₀.₃O₂.₃₅ on Ge₇Sn", "family": "amorphous insulators on silicon, germanium and other cubic channels", "design": {"channel": "Ge7Sn", "host": "Nb", "guest": "Si", "share": 0.3, "nitrogen": 0}, "what": "one periodic stack of amorphous Nb₀.₇Si₀.₃O₂.₃₅ and Ge₇Sn(001), with two interfaces", "formula": "Nb28Sn12Ge76O110Si12", "method": "A stack is periodic, with two abrupt interfaces on Ge₇Sn(001), and has no native oxide, interlayer, hydrogen or fixed charge. The insulator has just enough extra anions to take the electrons of the faces' cut bonds. The channel is an unstrained, ordered cell of eight atoms, and not a random alloy. The insulator was melted and quenched between the faces by the learned potential PET-MAD, with every mass set to 25 u, under restraints that keep the channel whole, its back bonds free of anions, the anions apart and the film unpolarised. Then r²SCAN relaxed it for up to about eight steps at one k-point, with the channel's inner planes held, and lined up the two sides by the potentials at their atoms. The insulator's edges are medians over 6 cells of the glass alone, which PET-MAD quenched and r²SCAN relaxed. They are from PBE0 with 1/ε∞ of exact exchange, in one snapshot of PET-MAD's zero-point and 300 K vibrations. The channel's edges are HSE06's at r²SCAN's lattice, with the valence edge raised as spin–orbit coupling raises r²SCAN's. The code is our DFT code, but for the channel's lattice and spin–orbit shift and the glass's ε∞, which are VASP's.", "check_against_measurements": {"summary": "This method failed its check, against internal photoemission from one group on 12 channels and photoemission from seven groups on silicon. Between channels, a change in the insulator's conduction edge over the channel's valence edge was 0.68 eV off (root mean square), where 0.5 was allowed and predicting no change gives 0.70. A change of insulator was 0.69 eV off for electrons, against 0.64, and 0.87 for holes, against 0.92. Without silica, both were about twice as far off as predicting no change. Against internal photoemission, the conduction edges of insulators other than silica lay 0.5 eV too low on silicon, on average, and 0.5 eV too high on germanium. Barriers for holes were 0.7 eV too high on average, and Al₂O₃'s and HfO₂'s on silicon 0.9 to 2.3 eV too high. Nine of the alloy channels weren't compared, SiGe among them. The channel's gap, which the barrier for electrons subtracts, is unchecked, as are the density, the permittivity and the bonds.", "properties": {}}, "caveats": ["The potential feels no long-range field, and it sets where the ions near the interface end up, and so the interface's dipole. Melting eight pairs again in r²SCAN moved their mean barriers by up to 0.7 eV, and the standard errors leave that out.", "A stack has a gap if r²SCAN gives it over 0.3 eV at its one k-point. The others are averaged in, and the mean is unsound if they are the majority.", "By our own rule, a cell is partly crystallised if its cations' strongest Bragg peak is over half a perfect crystal's. Glassy ones have 0.15 to 0.4 of it, and some lie between.", "The hybrid's gaps of these glasses can miss those of real films by about 2 eV either way. Silica's is 9.9 eV against a measured 8.9 (Afanas'ev and Stesmans, 2000)."], "caution": "Some of these results are doubtful; see the notes after them.", "this_stack": {"electron_barrier_ev": 2.04, "hole_barrier_ev": 3.654, "r2scan_gap_at_one_k_point_ev": 0.577}, "mean_of_all_stacks": {"electron_barrier_ev": 1.64, "hole_barrier_ev": 4.055, "percent_with_a_gap": 70.0}, "partly_crystallised": false, "strongest_bragg_peak_of_the_cations": 0.174, "mean_atom_of_the_channel_faces": {"bonds_to_insulator_anions": 2.062, "bonds_to_insulator_cations": 0.0, "bonds_along_the_face": 0.0, "share_with_under_four_bonds": 0.0}, "largest_force_left_ev_angstrom": 0.095, "quench_ps": 14.1, "structure_from_learned_potential": {"lattice_angstrom": [[11.592, 0.0, 0.0], [0.0, 11.592, 0.0], [0.0, 0.0, 36.811]], "sites_fractional": [["Ge", 0.9991, 0.0193, 0.391], ["Ge", 0.2097, 0.2146, 0.3952], ["Ge", 0.0403, 0.5126, 0.405], ["Ge", 0.2463, 0.8076, 0.4013], ["Ge", 0.4973, 0.9616, 0.3984], ["Ge", 0.7471, 0.2681, 0.4051], ["Ge", 0.5179, 0.5353, 0.4043], ["Ge", 0.7225, 0.7341, 0.3965], ["Ge", 0.1133, 0.3649, 0.3568], ["Sn", 0.3856, 0.124, 0.3608], ["Ge", 0.1192, 0.8878, 0.3527], ["Sn", 0.3553, 0.6299, 0.3629], ["Ge", 0.6184, 0.3853, 0.3627], ["Sn", 0.8578, 0.1471, 0.3543], ["Ge", 0.6184, 0.8609, 0.3526], ["Sn", 0.89, 0.628, 0.3617], ["Ge", 0.0004, 0.2538, 0.313], ["Ge", 0.254, 0.0038, 0.3156], ["Ge", 0.0046, 0.7546, 0.3155], ["Ge", 0.2413, 0.492, 0.3179], ["Ge", 0.5062, 0.2589, 0.3184], ["Ge", 0.7417, 0.9938, 0.3161], ["Ge", 0.4904, 0.744, 0.3153], ["Ge", 0.7519, 0.4974, 0.3195], ["Ge", 0.125, 0.125, 0.2768], ["Ge", 0.375, 0.375, 0.2768], ["Ge", 0.125, 0.625, 0.2768], ["Ge", 0.375, 0.875, 0.2768], ["Ge", 0.625, 0.125, 0.2768], ["Ge", 0.875, 0.375, 0.2768], ["Ge", 0.625, 0.625, 0.2768], ["Ge", 0.875, 0.875, 0.2768], ["Ge", 0.0041, 0.9959, 0.2388], ["Ge", 0.2459, 0.2541, 0.2388], ["Ge", 0.0041, 0.4959, 0.2388], ["Ge", 0.2459, 0.7541, 0.2388], ["Ge", 0.5041, 0.9959, 0.2388], ["Ge", 0.7459, 0.2541, 0.2388], ["Ge", 0.5041, 0.4959, 0.2388], ["Ge", 0.7459, 0.7541, 0.2388], ["Ge", 0.125, 0.375, 0.1981], ["Sn", 0.375, 0.125, 0.1981], ["Ge", 0.125, 0.875, 0.1981], ["Sn", 0.375, 0.625, 0.1981], ["Ge", 0.625, 0.375, 0.1981], ["Sn", 0.875, 0.125, 0.1981], ["Ge", 0.625, 0.875, 0.1981], ["Sn", 0.875, 0.625, 0.1981], ["Ge", 0.0041, 0.2541, 0.1575], ["Ge", 0.2459, 0.9959, 0.1575], ["Ge", 0.0041, 0.7541, 0.1575], ["Ge", 0.2459, 0.4959, 0.1575], ["Ge", 0.5041, 0.2541, 0.1575], ["Ge", 0.7459, 0.9959, 0.1575], ["Ge", 0.5041, 0.7541, 0.1575], ["Ge", 0.7459, 0.4959, 0.1575], ["Ge", 0.125, 0.125, 0.1194], ["Ge", 0.375, 0.375, 0.1194], ["Ge", 0.125, 0.625, 0.1194], ["Ge", 0.375, 0.875, 0.1194], ["Ge", 0.625, 0.125, 0.1194], ["Ge", 0.875, 0.375, 0.1194], ["Ge", 0.625, 0.625, 0.1194], ["Ge", 0.875, 0.875, 0.1194], ["Ge", 0.0126, 0.9912, 0.081], ["Ge", 0.2407, 0.2571, 0.0801], ["Ge", 0.995, 0.5078, 0.0808], ["Ge", 0.2536, 0.7448, 0.0808], ["Ge", 0.4911, 0.0063, 0.081], ["Ge", 0.754, 0.2433, 0.0825], ["Ge", 0.5082, 0.491, 0.0814], ["Ge", 0.7418, 0.7573, 0.0814], ["Ge", 0.1106, 0.3782, 0.0432], ["Sn", 0.3614, 0.1291, 0.0355], ["Ge", 0.146, 0.8786, 0.0412], ["Sn", 0.3723, 0.604, 0.0392], ["Ge", 0.6292, 0.3618, 0.0445], ["Sn", 0.8712, 0.1041, 0.0407], ["Ge", 0.6103, 0.876, 0.045], ["Sn", 0.8701, 0.64, 0.0375], ["Ge", 0.9772, 0.2654, 0.0062], ["Ge", 0.2793, 0.9662, 0.9912], ["Ge", 0.9997, 0.7932, 0.0026], ["Ge", 0.2413, 0.4685, 0.9991], ["Ge", 0.5296, 0.2297, 0.0012], ["Ge", 0.7101, 0.0025, 0.0024], ["Ge", 0.4866, 0.7627, 0.0054], ["Ge", 0.7659, 0.4659, 0.0058], ["O", 0.5002, 0.2825, 0.9578], ["O", 0.7413, 0.0128, 0.656], ["O", 0.0294, 0.2031, 0.9662], ["O", 0.8506, 0.6784, 0.7218], ["O", 0.3944, 0.8663, 0.9857], ["O", 0.7365, 0.9395, 0.9595], ["O", 0.535, 0.2686, 0.6473], ["O", 0.4372, 0.5175, 0.959], ["O", 0.9049, 0.9553, 0.843], ["O", 0.0153, 0.5264, 0.554], ["Si", 0.8664, 0.9284, 0.9427], ["Nb", 0.5259, 0.0166, 0.868], ["O", 0.9152, 0.2353, 0.7372], ["O", 0.8576, 0.8275, 0.7819], ["O", 0.3012, 0.6209, 0.6598], ["O", 0.1389, 0.7653, 0.6828], ["O", 0.7522, 0.2059, 0.6209], ["O", 0.8767, 0.3742, 0.5834], ["Nb", 0.1625, 0.375, 0.7453], ["Nb", 0.148, 0.578, 0.581], ["Nb", 0.6109, 0.1124, 0.6387], ["O", 0.7074, 0.3651, 0.8788], ["O", 0.521, 0.4502, 0.9023], ["O", 0.1768, 0.5347, 0.4293], ["O", 0.9674, 0.3551, 0.6538], ["O", 0.215, 0.5782, 0.8315], ["O", 0.4665, 0.4006, 0.8287], ["O", 0.5691, 0.071, 0.597], ["Nb", 0.0153, 0.1012, 0.7393], ["O", 0.6287, 0.2483, 0.8232], ["O", 0.5366, 0.0398, 0.7476], ["Nb", 0.0582, 0.9496, 0.8286], ["Si", 0.8287, 0.9538, 0.684], ["O", 0.5678, 0.7033, 0.9691], ["O", 0.3288, 0.8659, 0.7138], ["Nb", 0.2145, 0.7386, 0.8161], ["O", 0.9265, 0.0402, 0.7001], ["O", 0.3967, 0.2757, 0.8892], ["O", 0.5729, 0.9669, 0.4398], ["O", 0.9439, 0.9839, 0.4369], ["O", 0.2597, 0.4433, 0.9023], ["O", 0.5014, 0.7102, 0.6534], ["O", 0.3341, 0.3839, 0.3972], ["O", 0.2198, 0.2685, 0.4406], ["O", 0.1359, 0.1037, 0.8302], ["O", 0.8737, 0.3692, 0.9924], ["Nb", 0.0766, 0.462, 0.6642], ["Si", 0.909, 0.7199, 0.7605], ["O", 0.0494, 0.3078, 0.5355], ["O", 0.8988, 0.838, 0.6702], ["Nb", 0.6195, 0.9025, 0.7476], ["O", 0.1382, 0.2054, 0.8992], ["O", 0.0315, 0.7635, 0.7416], ["O", 0.9944, 0.287, 0.4646], ["O", 0.3802, 0.8723, 0.4113], ["O", 0.3141, 0.8451, 0.644], ["O", 0.9057, 0.2143, 0.8675], ["O", 0.5373, 0.8043, 0.7183], ["O", 0.7553, 0.9926, 0.494], ["O", 0.4444, 0.9048, 0.8999], ["Si", 0.8963, 0.3904, 0.4665], ["Nb", 0.391, 0.3735, 0.9314], ["O", 0.7174, 0.0347, 0.7915], ["O", 0.8207, 0.4316, 0.7481], ["O", 0.9223, 0.3422, 0.9201], ["Si", 0.1497, 0.6676, 0.9405], ["O", 0.1738, 0.8989, 0.7895], ["O", 0.9071, 0.0463, 0.9228], ["O", 0.0573, 0.5495, 0.7079], ["O", 0.2033, 0.5691, 0.9657], ["O", 0.1363, 0.94, 0.876], ["O", 0.046, 0.402, 0.8593], ["O", 0.7737, 0.3213, 0.6854], ["O", 0.1615, 0.4698, 0.6195], ["O", 0.0475, 0.723, 0.9636], ["O", 0.4577, 0.4931, 0.6189], ["Si", 0.5423, 0.4084, 0.6446], ["Nb", 0.4463, 0.8523, 0.6757], ["Nb", 0.2969, 0.431, 0.4425], ["O", 0.267, 0.5689, 0.5542], ["O", 0.3065, 0.8055, 0.8505], ["Nb", 0.2808, 0.8989, 0.8997], ["O", 0.955, 0.4976, 0.4451], ["O", 0.5757, 0.1574, 0.8866], ["O", 0.0641, 0.7775, 0.8317], ["Nb", 0.9725, 0.6997, 0.6873], ["O", 0.7708, 0.8245, 0.4314], ["O", 0.1518, 0.1022, 0.4919], ["Si", 0.9487, 0.4048, 0.547], ["O", 0.2448, 0.9833, 0.9448], ["O", 0.6893, 0.241, 0.7479], ["O", 0.1566, 0.7153, 0.6112], ["O", 0.8575, 0.4127, 0.8183], ["O", 0.8671, 0.5467, 0.8849], ["O", 0.8722, 0.415, 0.5093], ["O", 0.5017, 0.054, 0.8211], ["O", 0.7829, 0.3512, 0.4441], ["O", 0.1197, 0.0935, 0.4107], ["O", 0.3022, 0.4143, 0.7691], ["O", 0.0392, 0.4266, 0.7739], ["O", 0.9725, 0.599, 0.6483], ["Nb", 0.5796, 0.5691, 0.9395], ["Nb", 0.238, 0.1775, 0.8598], ["O", 0.2753, 0.2927, 0.8255], ["O", 0.6259, 0.1201, 0.9882], ["Si", 0.4378, 0.584, 0.6533], ["Nb", 0.7377, 0.9807, 0.4484], ["Nb", 0.1293, 0.2632, 0.4923], ["O", 0.915, 0.607, 0.7859], ["O", 0.1718, 0.8522, 0.4421], ["Nb", 0.8664, 0.3725, 0.8687], ["O", 0.2446, 0.7578, 0.9251], ["O", 0.0324, 0.8909, 0.5045], ["Nb", 0.7621, 0.9039, 0.8187], ["Nb", 0.0828, 0.9636, 0.468], ["O", 0.2443, 0.3773, 0.4932], ["O", 0.3355, 0.058, 0.8721], ["O", 0.6301, 0.8283, 0.7919], ["O", 0.6993, 0.4947, 0.9627], ["O", 0.9461, 0.9168, 0.9797], ["Si", 0.9054, 0.4684, 0.781], ["Si", 0.3788, 0.3428, 0.7994], ["O", 0.7531, 0.9161, 0.7197], ["O", 0.8676, 0.8124, 0.9176], ["O", 0.0878, 0.6146, 0.9044], ["O", 0.6498, 0.6587, 0.9015], ["O", 0.6274, 0.6342, 0.4182], ["Nb", 0.5562, 0.3139, 0.8655], ["O", 0.2861, 0.3499, 0.9726], ["O", 0.7855, 0.7424, 0.843], ["O", 0.6657, 0.9351, 0.8613], ["Nb", 0.5929, 0.1616, 0.7809], ["O", 0.6756, 0.4377, 0.631], ["Nb", 0.8029, 0.6901, 0.8878], ["Nb", 0.8075, 0.3433, 0.6323], ["Nb", 0.1519, 0.5058, 0.8724], ["O", 0.1424, 0.2211, 0.7499], ["O", 0.1826, 0.374, 0.6945], ["Si", 0.7985, 0.3074, 0.728], ["O", 0.5112, 0.9922, 0.666], ["Nb", 0.1888, 0.8438, 0.7369], ["O", 0.9862, 0.0345, 0.7818], ["O", 0.4464, 0.5014, 0.4471], ["O", 0.1369, 0.9929, 0.7257], ["O", 0.7287, 0.1314, 0.4253], ["O", 0.4505, 0.2466, 0.7769], ["O", 0.2575, 0.7171, 0.7672], ["Nb", 0.9822, 0.1945, 0.9156], ["O", 0.5018, 0.4881, 0.6808], ["Si", 0.227, 0.7383, 0.6482]]}, "structure_after_r2scan": {"lattice_angstrom": [[11.592, 0.0, 0.0], [0.0, 11.592, 0.0], [0.0, 0.0, 36.811]], "sites_fractional": [["Ge", 0.0079, 0.0224, 0.3889], ["Ge", 0.2191, 0.2163, 0.3922], ["Ge", 0.0413, 0.504, 0.4015], ["Ge", 0.2458, 0.8038, 0.3967], ["Ge", 0.4969, 0.9589, 0.3957], ["Ge", 0.7477, 0.2646, 0.4021], ["Ge", 0.5174, 0.5375, 0.4009], ["Ge", 0.7256, 0.7337, 0.3945], ["Ge", 0.1163, 0.3601, 0.3555], ["Sn", 0.3895, 0.1222, 0.3594], ["Ge", 0.1184, 0.8878, 0.3507], ["Sn", 0.3558, 0.6316, 0.3612], ["Ge", 0.6173, 0.3854, 0.3623], ["Sn", 0.8641, 0.1471, 0.3538], ["Ge", 0.6222, 0.8606, 0.3514], ["Sn", 0.8945, 0.6283, 0.3611], ["Ge", 0.0018, 0.2542, 0.3117], ["Ge", 0.2544, 0.0038, 0.3146], ["Ge", 0.0047, 0.7546, 0.314], ["Ge", 0.2423, 0.4922, 0.3172], ["Ge", 0.5079, 0.2589, 0.3172], ["Ge", 0.7439, 0.9954, 0.3156], ["Ge", 0.4917, 0.7451, 0.3144], ["Ge", 0.7531, 0.4968, 0.3194], ["Ge", 0.125, 0.125, 0.2768], ["Ge", 0.375, 0.375, 0.2768], ["Ge", 0.125, 0.625, 0.2768], ["Ge", 0.375, 0.875, 0.2768], ["Ge", 0.625, 0.125, 0.2768], ["Ge", 0.875, 0.375, 0.2768], ["Ge", 0.625, 0.625, 0.2768], ["Ge", 0.875, 0.875, 0.2768], ["Ge", 0.0041, 0.9959, 0.2388], ["Ge", 0.2459, 0.2541, 0.2388], ["Ge", 0.0041, 0.4959, 0.2388], ["Ge", 0.2459, 0.7541, 0.2388], ["Ge", 0.5041, 0.9959, 0.2388], ["Ge", 0.7459, 0.2541, 0.2388], ["Ge", 0.5041, 0.4959, 0.2388], ["Ge", 0.7459, 0.7541, 0.2388], ["Ge", 0.125, 0.375, 0.1981], ["Sn", 0.375, 0.125, 0.1981], ["Ge", 0.125, 0.875, 0.1981], ["Sn", 0.375, 0.625, 0.1981], ["Ge", 0.625, 0.375, 0.1981], ["Sn", 0.875, 0.125, 0.1981], ["Ge", 0.625, 0.875, 0.1981], ["Sn", 0.875, 0.625, 0.1981], ["Ge", 0.0041, 0.2541, 0.1575], ["Ge", 0.2459, 0.9959, 0.1575], ["Ge", 0.0041, 0.7541, 0.1575], ["Ge", 0.2459, 0.4959, 0.1575], ["Ge", 0.5041, 0.2541, 0.1575], ["Ge", 0.7459, 0.9959, 0.1575], ["Ge", 0.5041, 0.7541, 0.1575], ["Ge", 0.7459, 0.4959, 0.1575], ["Ge", 0.125, 0.125, 0.1194], ["Ge", 0.375, 0.375, 0.1194], ["Ge", 0.125, 0.625, 0.1194], ["Ge", 0.375, 0.875, 0.1194], ["Ge", 0.625, 0.125, 0.1194], ["Ge", 0.875, 0.375, 0.1194], ["Ge", 0.625, 0.625, 0.1194], ["Ge", 0.875, 0.875, 0.1194], ["Ge", 0.0113, 0.9923, 0.0803], ["Ge", 0.2412, 0.2556, 0.0799], ["Ge", 0.9974, 0.5062, 0.0804], ["Ge", 0.2526, 0.7458, 0.0802], ["Ge", 0.4948, 0.0033, 0.0805], ["Ge", 0.7531, 0.2445, 0.0826], ["Ge", 0.5061, 0.4932, 0.0815], ["Ge", 0.7483, 0.7547, 0.0801], ["Ge", 0.1151, 0.3801, 0.0422], ["Sn", 0.364, 0.1285, 0.035], ["Ge", 0.1465, 0.8797, 0.0398], ["Sn", 0.3756, 0.6092, 0.0375], ["Ge", 0.6315, 0.3678, 0.0448], ["Sn", 0.8714, 0.1095, 0.0394], ["Ge", 0.6214, 0.8796, 0.0438], ["Sn", 0.8789, 0.638, 0.0341], ["Ge", 0.9787, 0.2695, 0.0056], ["Ge", 0.2881, 0.9638, 0.9901], ["Ge", 0.0096, 0.7932, 0.9988], ["Ge", 0.2364, 0.4824, 0.9978], ["Ge", 0.5277, 0.2395, 0.0027], ["Ge", 0.7099, 0.0141, 0.9999], ["Ge", 0.4971, 0.7655, 0.0053], ["Ge", 0.7679, 0.4649, 0.0046], ["O", 0.4945, 0.2959, 0.9594], ["O", 0.7688, 0.0032, 0.6501], ["O", 0.0351, 0.2045, 0.966], ["O", 0.885, 0.6754, 0.72], ["O", 0.4043, 0.8664, 0.9846], ["O", 0.7335, 0.9653, 0.9547], ["O", 0.5638, 0.2588, 0.6392], ["O", 0.4317, 0.535, 0.9519], ["O", 0.9323, 0.955, 0.8378], ["O", 0.0328, 0.5252, 0.5482], ["Si", 0.8647, 0.9305, 0.9427], ["Nb", 0.5452, 0.0133, 0.8644], ["O", 0.9228, 0.2134, 0.7367], ["O", 0.8918, 0.8201, 0.7801], ["O", 0.3235, 0.6042, 0.6538], ["O", 0.1732, 0.7537, 0.6806], ["O", 0.7865, 0.2011, 0.6186], ["O", 0.8997, 0.376, 0.5812], ["Nb", 0.185, 0.3812, 0.7381], ["Nb", 0.1649, 0.5746, 0.5757], ["Nb", 0.642, 0.1043, 0.6312], ["O", 0.7201, 0.3635, 0.8742], ["O", 0.5343, 0.4429, 0.9012], ["O", 0.1753, 0.5314, 0.4259], ["O", 0.0033, 0.345, 0.6503], ["O", 0.226, 0.581, 0.8279], ["O", 0.4795, 0.3925, 0.8253], ["O", 0.6124, 0.0662, 0.5882], ["Nb", 0.0424, 0.1005, 0.7329], ["O", 0.6417, 0.2418, 0.8207], ["O", 0.5645, 0.0339, 0.7431], ["Nb", 0.0851, 0.9495, 0.8221], ["Si", 0.8632, 0.9587, 0.6784], ["O", 0.578, 0.7054, 0.9686], ["O", 0.3662, 0.8654, 0.7088], ["Nb", 0.2477, 0.7387, 0.8116], ["O", 0.9659, 0.0472, 0.6887], ["O", 0.3963, 0.2799, 0.8872], ["O", 0.5618, 0.9671, 0.4393], ["O", 0.9539, 0.9805, 0.4338], ["O", 0.2717, 0.4631, 0.8984], ["O", 0.5241, 0.6969, 0.6498], ["O", 0.3322, 0.3784, 0.3948], ["O", 0.2265, 0.2651, 0.4385], ["O", 0.1538, 0.0984, 0.8318], ["O", 0.8712, 0.3659, 0.9892], ["Nb", 0.1228, 0.4413, 0.6595], ["Si", 0.9445, 0.7124, 0.7594], ["O", 0.0601, 0.3031, 0.532], ["O", 0.9292, 0.8367, 0.6652], ["Nb", 0.6587, 0.9056, 0.7426], ["O", 0.1526, 0.2046, 0.8989], ["O", 0.0666, 0.7519, 0.7383], ["O", 0.0028, 0.2819, 0.4613], ["O", 0.3821, 0.8647, 0.4058], ["O", 0.3423, 0.8302, 0.6392], ["O", 0.9206, 0.2112, 0.8668], ["O", 0.5835, 0.8107, 0.7099], ["O", 0.7531, 0.0029, 0.4903], ["O", 0.4682, 0.9024, 0.8955], ["Si", 0.9002, 0.3802, 0.4636], ["Nb", 0.3931, 0.3821, 0.9294], ["O", 0.7419, 0.0302, 0.7874], ["O", 0.8511, 0.4229, 0.7462], ["O", 0.9383, 0.3415, 0.9184], ["Si", 0.1594, 0.684, 0.9379], ["O", 0.2099, 0.8988, 0.7842], ["O", 0.9278, 0.0387, 0.9228], ["O", 0.1129, 0.5062, 0.7107], ["O", 0.1718, 0.5852, 0.9686], ["O", 0.1665, 0.9251, 0.8725], ["O", 0.059, 0.4098, 0.8592], ["O", 0.8039, 0.3179, 0.6835], ["O", 0.185, 0.459, 0.6117], ["O", 0.0794, 0.7808, 0.9563], ["O", 0.4879, 0.4849, 0.613], ["Si", 0.5707, 0.3988, 0.6389], ["Nb", 0.4777, 0.8462, 0.67], ["Nb", 0.2976, 0.43, 0.4401], ["O", 0.2825, 0.576, 0.5483], ["O", 0.3384, 0.8012, 0.8461], ["Nb", 0.301, 0.8947, 0.8981], ["O", 0.9478, 0.4874, 0.4396], ["O", 0.5802, 0.1602, 0.8837], ["O", 0.0943, 0.7797, 0.8255], ["Nb", 0.0024, 0.7084, 0.6857], ["O", 0.7679, 0.8263, 0.4299], ["O", 0.1551, 0.0947, 0.4882], ["Si", 0.9643, 0.4033, 0.5431], ["O", 0.2618, 0.9787, 0.9426], ["O", 0.703, 0.2435, 0.7453], ["O", 0.1741, 0.707, 0.6086], ["O", 0.8802, 0.4089, 0.8169], ["O", 0.8736, 0.5463, 0.8847], ["O", 0.8822, 0.4109, 0.5064], ["O", 0.5193, 0.0451, 0.8172], ["O", 0.7847, 0.3321, 0.444], ["O", 0.1339, 0.0899, 0.4069], ["O", 0.323, 0.4113, 0.7649], ["O", 0.0657, 0.4036, 0.7728], ["O", 0.0143, 0.5883, 0.6537], ["Nb", 0.5829, 0.5754, 0.9376], ["Nb", 0.2594, 0.1799, 0.8603], ["O", 0.2929, 0.2767, 0.8202], ["O", 0.6156, 0.126, 0.9878], ["Si", 0.4622, 0.5709, 0.6481], ["Nb", 0.7264, 0.9807, 0.4455], ["Nb", 0.138, 0.2557, 0.4885], ["O", 0.9534, 0.5957, 0.7829], ["O", 0.1751, 0.8406, 0.4385], ["Nb", 0.8828, 0.3693, 0.8676], ["O", 0.2739, 0.7471, 0.9217], ["O", 0.0365, 0.8799, 0.501], ["Nb", 0.7879, 0.9016, 0.8158], ["Nb", 0.089, 0.9537, 0.465], ["O", 0.2487, 0.3771, 0.49], ["O", 0.3542, 0.058, 0.8703], ["O", 0.6656, 0.8226, 0.7855], ["O", 0.6951, 0.4935, 0.9621], ["O", 0.9205, 0.9079, 0.9835], ["Si", 0.9362, 0.4564, 0.7796], ["Si", 0.3935, 0.3341, 0.7951], ["O", 0.7977, 0.9289, 0.7167], ["O", 0.8614, 0.8111, 0.9189], ["O", 0.0923, 0.6326, 0.9022], ["O", 0.6538, 0.6577, 0.8983], ["O", 0.6293, 0.6327, 0.4148], ["Nb", 0.567, 0.3151, 0.8637], ["O", 0.2788, 0.3713, 0.9677], ["O", 0.8039, 0.7432, 0.8417], ["O", 0.6905, 0.9409, 0.8572], ["Nb", 0.6109, 0.159, 0.7786], ["O", 0.7052, 0.4313, 0.6284], ["Nb", 0.809, 0.6891, 0.887], ["Nb", 0.8392, 0.339, 0.6304], ["Nb", 0.1586, 0.5223, 0.8704], ["O", 0.1567, 0.2199, 0.7377], ["O", 0.2267, 0.3508, 0.6854], ["Si", 0.8184, 0.3009, 0.7266], ["O", 0.5356, 0.9853, 0.6554], ["Nb", 0.226, 0.8411, 0.7329], ["O", 0.0235, 0.0281, 0.7761], ["O", 0.4472, 0.499, 0.4433], ["O", 0.1604, 0.9799, 0.7196], ["O", 0.7215, 0.1207, 0.4166], ["O", 0.4677, 0.2393, 0.7726], ["O", 0.2968, 0.7157, 0.7629], ["Nb", 0.9975, 0.1912, 0.9153], ["O", 0.5233, 0.4732, 0.6752], ["Si", 0.2532, 0.726, 0.644]]}, "definitions": "The barrier for holes is the channel's valence edge less the insulator's, and that for electrons is the insulator's conduction edge less the channel's. By our own rule, the glass's valence edge passes over one filled level for every 20 anions, which in oxides usually puts it 0.2 to 0.7 eV under the highest, and with nitrogen can put it further. Its conduction edge passes over up to as many empty levels that are spread over fewer than ten atoms.", "notes_on_the_results": {"caveats": ["The channel has next to no gap in this calculation, and any that the real one has would lower the barrier for electrons."]}, "run_times": ["r²SCAN and HSE06 on the channel's crystal in our DFT code (8 atoms): 55 s on 16 vCPUs (Intel Xeon).", "melt, quench and vibrations of the glass with PET-MAD, 6 runs (104 atoms): 1,826 to 2,383 s each on 4 vCPUs (AMD EPYC, Intel Xeon).", "r²SCAN relaxation of the glass in our DFT code, 6 runs (104 atoms): 190 to 416 s each on 16 vCPUs (AMD EPYC).", "levels of the glass in our DFT code, once with HSE06 and twice with dielectric-dependent PBE0, 6 runs (104 atoms): 345 to 528 s each on 16 vCPUs (AMD EPYC).", "melt and quench of the insulator on the channel with PET-MAD, 10 runs (238 atoms): 558 to 3,204 s each on 16 vCPUs (AMD EPYC, Intel Xeon).", "r²SCAN relaxation of the stack in our DFT code, 10 runs (238 atoms): 328 to 592 s each on 16 vCPUs (AMD EPYC, Intel Xeon)."]}